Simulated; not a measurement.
{"formula": "SrMnOSe", "space_group": "P2_1/m", "property": "Bader charges", "method": {"name": "r²SCAN, with Bader's analysis of the density", "program": "our DFT code", "known_error": "In our tests on over 100 crystals, our DFT code's and VASP's mean charges of an element differed by 0.01 e in the median, and by about 0.3 e at most, in perchlorates, where our DFT code's match a calculation with all the electrons."}, "notes": ["A Bader charge is not an oxidation state: in a salt it's usually smaller, and in an alloy it also counts how the atoms share the space.", "Our own script averages the atoms' charges, and gives any maximum of the density on a bond between two like atoms of a non-metal or metalloid to those atoms.", "The remaining notes are on the crystal's structure and ground state.", "r²SCAN can choose the wrong magnetic order, or give one to a crystal that really has none."], "caution": "The crystal's structure or ground state is in some doubt; see the notes after the results.", "values": {"mean_charges_e": {"Sr": 1.58, "Mn": 1.12, "O": -1.41, "Se": -1.28}, "mean_basin_volumes_Å3": {"Sr": 19.5, "Mn": 14.1, "O": 17.5, "Se": 38.1}}, "structure": {"cell": {"a": 6.951, "b": 4.144, "c": 7.058, "beta": 118.63}, "sites": [["Sr", "2e", 0.1257, 0.25, 0.3666], ["Mn", "2e", 0.5602, 0.25, 0.1704], ["O", "2e", 0.8167, 0.25, 0.4401], ["Se", "2e", 0.6797, 0.25, 0.8797]], "relaxed_in": "r²SCAN", "starting_structure": "a calculated one from the Open Quantum Materials Database"}, "ground_state": {"method": "r²SCAN", "program": "our DFT code", "energy_above_hull_meV_per_atom": 70, "magnetic_order": "antiferromagnetic"}, "notes_on_the_results": {"notes": ["The remaining notes are on the crystal's structure and ground state.", "The crystal's relaxation began in space group P4/nmm with 8 atoms in the primitive cell, and didn't keep that symmetry.", "The pattern of the opposed spins is in doubt, since the order that was lowest in rougher runs seems to lack a change of structure by which the ground state gained.", "Without a U, the gap in r²SCAN of a compound with moments on an open d shell can be several times too narrow."]}, "run_times": {"this_property": ["Our DFT code, r²SCAN single point with Bader charges (16 atoms, 135 k-points, spin-polarised): 61 s on 16 vCPUs (AMD EPYC)."]}}